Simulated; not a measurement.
{"formula": "V6MnGe", "space_group": "Pm-3", "property": "Bader charges", "method": {"name": "r²SCAN, with Bader's analysis of the density", "program": "our DFT code", "known_error": "In our tests on over 100 crystals, our DFT code's and VASP's mean charges of an element differed by 0.01 e in the median, and by about 0.3 e at most, in perchlorates, where our DFT code's match a calculation with all the electrons."}, "notes": ["A Bader charge is not an oxidation state: in a salt it's usually smaller, and in an alloy it also counts how the atoms share the space.", "Our own script averages the atoms' charges, and gives any maximum of the density on a bond between two like atoms of a non-metal or metalloid to those atoms.", "Electrons between the atoms, as in an electride, count as an atom's unless the density has a maximum there.", "The remaining notes are on the crystal's structure and ground state.", "r²SCAN can give a metal moments that are too large, or that the real one lacks, and can choose the wrong order."], "values": {"mean_charges_e": {"V": 0.41, "Mn": -1.05, "Ge": -1.42}, "mean_basin_volumes_Å3": {"V": 11.8, "Mn": 15.7, "Ge": 18.3}}, "structure": {"cell": {"a": 4.713}, "sites": [["V", "6f", 0.2435, 0, 0.5], ["Mn", "1a", 0, 0, 0], ["Ge", "1b", 0.5, 0.5, 0.5]], "relaxed_in": "r²SCAN", "starting_structure": "a calculated one from the Alexandria database"}, "ground_state": {"method": "r²SCAN", "program": "our DFT code", "energy_above_hull_meV_per_atom": 28, "magnetic_order": "ferrimagnetic"}, "run_times": {"this_property": ["Our DFT code, r²SCAN single point with Bader charges (8 atoms, 864 k-points, spin-polarised): 75 s on 4 vCPUs (AMD EPYC)."]}}